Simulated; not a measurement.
{"formula": "Zr2CrZn", "space_group": "P4/mmm", "property": "electric field gradients and quadrupole couplings", "method": {"name": "r²SCAN", "program": "dft", "known_error": "In our tests on 74 crystals, none a known magnet or with a U, 83 quadrupole couplings lay typically 10% from the measured ones, but small ones can be far off, and in four salts with nearly degenerate d orbitals Fe's Mössbauer splittings were mostly 1.6 to 3 times too large."}, "notes": ["The gradients are for atoms at rest. Vzz is the tensor's principal value of largest size. A coupling is the size of eQVzz/h, for the isotope's tabulated quadrupole moment Q (Stone, IAEA, INDC(NDS)-0833, 2021).", "The gradients are those of the magnetic state, whose order, uneven filling of the orbitals or slight distortion can give a site a gradient or an asymmetry that the structure's symmetry forbids. Where it makes a site's atoms differ, the largest is given. An NQR line leaves out the hyperfine field of that order, which would split it.", "The remaining notes are on the crystal's structure and ground state.", "r²SCAN puts the magnetic metals Cr, Fe and Co too low in energy beside many of their compounds, so one that has been made can seem unstable, most of all where that element is among its competing phases.", "r²SCAN can give a metal moments that are too large, or that the real one lacks, and can choose the wrong order."], "caution": "Some of these results are doubtful; see the notes after them.", "values": {"sites": {"Zr": {"Vzz_1e21_V_per_m2": -1.01, "asymmetry": 0.0, "isotope": "91Zr", "quadrupole_coupling_size_MHz": 4.31, "highest_NQR_line_MHz": 1.29}, "Cr": {"Vzz_1e21_V_per_m2": 0.76, "asymmetry": 0.0, "isotope": "53Cr", "quadrupole_coupling_size_MHz": 2.76, "highest_NQR_line_MHz": 1.38}, "Zn": {"Vzz_1e21_V_per_m2": 0.46, "asymmetry": 0.0, "Vzz_axis": "along c", "isotope": "67Zn", "quadrupole_coupling_size_MHz": 1.34, "highest_NQR_line_MHz": 0.403}}}, "structure": {"cell": {"a": 3.265, "c": 6.906}, "sites": [["Zr", "2g", 0, 0, 0.2474], ["Cr", "1c", 0.5, 0.5, 0], ["Zn", "1d", 0.5, 0.5, 0.5]], "relaxed_in": "r²SCAN", "starting_structure": "a calculated one from the Alexandria database"}, "ground_state": {"method": "r²SCAN", "program": "dft", "energy_above_hull_meV_per_atom": 106, "magnetic_order": "ferromagnetic"}, "notes_on_the_results": {"notes": ["At Zr and Cr, a coarser mesh of k-points may change the gradient by up to a quarter, or by 0.04 × 10²¹ V/m² where it is small."]}, "run_times": {"this_property": ["r²SCAN single point with electric field gradients, 2 runs (4 atoms, spin-polarised): 37 s (5,184 k-points) and 45 s (13,750 k-points) on 16 vCPUs."]}}